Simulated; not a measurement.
{"formula": "Sc2MnFe2", "space_group": "Pmmn", "property": "relaxed structure and formation energy", "method": {"name": "r²SCAN", "program": "dft", "known_error": "On magnetic metals in our tests, it missed measured formation enthalpies by 0.08 eV per atom and volumes by 2% on average. Its competing phases and elements may have used any of our builds. Put on one zero, their energies agreed within 0.13 meV per atom in nine of ten, but about one magnetic run in fifty ended in another state."}, "notes": ["The hull is built from a list of measured and predicted phases of these elements, in the same method. Most of those were relaxed by a learned potential and then loosely by DFT, which in a few left the potential's cell as it was.", "In our tests the cohesive energies of 22 transition metals missed by 0.4 eV per atom on average, and a compound carries its elements' errors in proportion.", "The states at the Fermi level are averaged over about 0.1 eV.", "Our list of phases has no other structure of this formula, so none was compared.", "r²SCAN puts the magnetic metals Cr, Fe and Co too low in energy beside many of their compounds, so one that has been made can seem unstable, most of all where that element is among its competing phases. In our tests, the formation energies of CoSb, Co₂P, Zr₂Co, HfCo₂, FeGe, FeSi and Cr₃Si lay about 0.1 to 0.2 eV per atom above measured ones, but those of Pt's alloys with Cr or Fe (CrPt₃, FePt, FePt₃ and Fe₃Pt) lay about as far below.", "A non-collinear magnetic order, of which none was calculated, may be lower.", "r²SCAN can give a metal moments that are too large, or that the real one lacks, and can choose the wrong order."], "caution": "Some of these results are doubtful; see the notes after them.", "values": {"formation_energy_eV_per_atom": 0.022, "energy_above_hull_meV_per_atom": 162, "cohesive_energy_eV_per_atom": 4.1, "band_gap_eV": 0.0, "states_at_fermi_level_per_eV_per_atom": 0.72, "unenhanced_sommerfeld_coefficient_mJ_per_K2_per_mol_of_atoms": 1.7, "density_g_per_cm3": 5.08, "volume_Å3_per_atom": 16.79, "magnetic_order": "antiferromagnetic", "kind_of_order_is_decided_in_this_method": true, "net_moment_μB_per_formula_unit": 0.0, "dimensions_of_bonding": 3, "is_polar": false, "nearest_neighbours_Å": {"Fe–Fe": 2.42, "Mn–Fe": 2.43, "Sc–Fe": 2.77}, "neighbours": {"Sc": "6 Fe (2 at 2.77, 2 at 2.86 and 2 at 2.88 Å), 4 Mn (2 at 3.01, 1 at 3.03 and 1 at 3.31 Å) and 5 Sc (1 at 3.20, 2 at 3.25 and 2 at 3.50 Å)", "Mn": "4 Fe (2 at 2.43 and 2 at 2.46 Å) and 8 Sc (4 at 3.01, 2 at 3.03 and 2 at 3.31 Å) [distorted icosahedron]", "Fe": "2 Fe at 2.42 and 2.67 Å, 2 Mn at 2.43 and 2.46 Å and 6 Sc (2 at 2.77, 2 at 2.86 and 2 at 2.88 Å)"}, "lowest_mixture_of_other_formulas": [{"formula": "ScFe2", "space_group": "Fd-3m", "share_of_atoms": 0.6, "formation_energy_eV_per_atom": -0.164, "structure_is_from": "the Materials Project"}, {"formula": "ScMn2", "space_group": "Fd-3m", "share_of_atoms": 0.3, "formation_energy_eV_per_atom": -0.138, "structure_is_by_analogy": true}, {"formula": "Sc", "share_of_atoms": 0.1}], "energy_above_that_mixture_meV_per_atom": 162}, "structure": {"origin_choice": 2, "cell": {"a": 5.094, "b": 8.028, "c": 4.105}, "sites": [["Sc", "4e", 0.25, 0.5507, 0.2241], ["Mn", "2a", 0.25, 0.25, 0.7775], ["Fe", "4f", 0.5123, 0.25, 0.2732]], "relaxed_in": "r²SCAN", "before_relaxation": {"source": "a guess, made by putting other elements into a known structure and scaling its cell", "space_group": "Immm", "cell": {"a": 3.816, "b": 5.072, "c": 7.917}, "sites": [["Sc", "4i", 0, 0, 0.297], ["Mn", "2b", 0, 0.5, 0.5], ["Fe", "4g", 0, 0.2684, 0]]}}, "notes_on_the_results": {"notes": ["DFT reaches this structure both by itself and after a learned potential has taken the relaxation's first steps. No distortion of lower symmetry was looked for, except any that an order of spins or orbitals brings, so the crystal may be unstable against one.", "The crystal's relaxation began in space group Immm with 5 atoms in the primitive cell, and didn't keep that symmetry.", "The formation energy is relative to hcp Sc (ferromagnetic in r²SCAN, unlike the real metal; the moments lower that metal by about 40 meV per Sc atom), antiferromagnetic δ-Mn (lower in r²SCAN than its usual form) and ferromagnetic bcc Fe.", "Against the structure on which the magnetic orders were first compared, the lowest one's relaxation strains the crystal by up to 3.4% and shifts atoms by up to 0.12 Å."]}, "run_times": {"relaxation_and_ground_state": ["The learned potential PET-OMat, first guess at the structure, which DFT may not use (5 atoms): 8 s on 4 vCPUs (Intel Xeon).", "r²SCAN single point, 4 runs (5 atoms, spin-polarised): from 17 s (135 k-points) to 32 s (576 k-points, light settings) on 4 vCPUs (AMD EPYC), summing to 92 s.", "r²SCAN relaxation, 6 runs (spin-polarised): from 9 s (5 atoms, 480 k-points, 4 steps) to 39 s (20 atoms, 128 k-points, 7 steps) on 16 vCPUs (AMD EPYC), summing to 2.4 min.", "r²SCAN relaxation, 2 runs (5 atoms, spin-polarised): 21 s (180 k-points, 5 steps) and 29 s (240 k-points, 7 steps) on 4 vCPUs (AMD EPYC).", "r²SCAN single point, 10 runs (spin-polarised): from 10 s (5 atoms, 576 k-points, light settings) to 35 s (5 atoms, 960 k-points) on 4 vCPUs (AMD EPYC), summing to 3.1 min.", "r²SCAN single point, 11 runs (spin-polarised): from 8 s (10 atoms, 288 k-points, light settings) to 39 s (10 atoms, 540 k-points) on 16 vCPUs, summing to 3.7 min.", "r²SCAN single point with band energies (20 atoms, 240 k-points, bands at 150 k-points, spin-polarised): 75 s on 16 vCPUs (AMD EPYC).", "Together these used 2.3 vCPU-hours."]}}